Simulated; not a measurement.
{"formula": "CaBiO3", "space_group": "R3", "property": "band gap", "method": {"name": "HSE06, without phonons or spin–orbit coupling, but for the values that name the coupling", "program": "dft", "known_error": "In our tests on 150 semiconductors to which it gave 1 to 4 eV, HSE06 missed the measured gap by 0.3 eV on average, and was up to about 1 eV too narrow in ionic ones."}, "notes": ["The change that spin–orbit coupling makes to the gap is from HSE06 made self-consistent with it.", "Coordinates of k are in the reciprocal axes of the conventional cell."], "caution": "The crystal's structure or ground state is in some doubt; see the notes after the results.", "values": {"band_gap_eV": 2.82, "gap_type": "indirect", "valence_top_at": "zone-boundary point k = (0, 0, 1.5)", "conduction_bottom_at": "Γ", "least_direct_gap_eV": 3.02, "least_direct_gap_at": "zone-boundary point k = (0, 0.5, 1)", "band_gap_with_spin_orbit_eV": 2.81, "least_direct_gap_with_spin_orbit_eV": 3.01}, "structure": {"cell": {"a": 5.853, "c": 15.031}, "sites": [["Ca", "3a", 0, 0, 0], ["Ca", "3a", 0, 0, 0.2766], ["Bi", "3a", 0, 0, 0.4905], ["Bi", "3a", 0, 0, 0.78], ["O", "9b", 0.0572, 0.7138, 0.5566], ["O", "9b", 0.0695, 0.3779, 0.0656]], "relaxed_in": "r²SCAN", "starting_structure": "a calculated one from the Open Quantum Materials Database"}, "ground_state": {"method": "r²SCAN", "program": "dft", "energy_above_hull_meV_per_atom": 12, "band_gap_eV": 2.02, "band_gap_with_spin_orbit_eV": 2.01, "magnetic_order": "none"}, "notes_on_the_results": {"notes": ["The remaining notes are on the crystal's structure and ground state.", "Another structure of this formula, one from OQMD in space group R3 too but with its atoms arranged differently, lies 12 meV per atom below the crystal."]}, "run_times": {"this_property": ["HSE06 single point with band energies, 2 runs (10 atoms, bands at 2 k-points): 10 s (3×3×3 k-mesh) and 22 s (4×4×4 k-mesh) on 16 vCPUs (AMD EPYC).", "HSE06+SOC single point with band energies (10 atoms, 3×3×3 k-mesh, bands at 2 k-points): 66 s on 16 vCPUs (AMD EPYC).", "Together these used 26 vCPU-minutes."]}}